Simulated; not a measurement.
{"formula": "FeNbTe3", "space_group": "P2_1/m", "property": "electronic permittivity and Born charges", "method": {"name": "HSE06 perturbation theory, with the ions held, on the structure from r²SCAN+rVV10, in its magnetic order", "program": "dft", "known_error": "In our tests of HSE06 on 15 magnetic insulators, beside four in which it gave no value or didn't finish, the electronic permittivity was typically 6% from the measured one, and no crystal's mean error was much over 10%, except in two compounds of Eu, whose values were 20 and 51% too high, but no tested crystal was made of layers or chains or had a moment on a 4d or 5d metal."}, "notes": ["The structure's stability wasn't tested in HSE06.", "The values leave out spin–orbit coupling.", "The remaining notes are on the crystal's structure and ground state.", "r²SCAN's large moments can open a gap in a chalcogenide or pnictide of Fe, Co or Ni that is really a metal, as FeSe is, though a real gap may also be over twice as wide.", "r²SCAN+rVV10 can choose the wrong magnetic order, or give one to a crystal that really has none."], "caution": "Some of these results are doubtful; see the notes after them.", "values": {"electronic_permittivity": null, "refractive_index": null, "principal_refractive_indices": null, "birefringence": null, "reflectance_below_the_gap": null, "electronic_polarisability_Å3_per_formula_unit": null, "electronic_permittivity_tensor": null, "born_charges_e": null}, "structure": {"cell": {"a": 7.615, "b": 3.689, "c": 10.475, "beta": 114.43}, "sites": [["Fe", "2e", 0.0354, 0.25, 0.4036], ["Nb", "2e", 0.9625, 0.25, 0.8028], ["Te", "2e", 0.2291, 0.25, 0.6777], ["Te", "2e", 0.3239, 0.25, 0.3401], ["Te", "2e", 0.7813, 0.25, 0.9977]], "relaxed_in": "r²SCAN+rVV10", "starting_structure": "a calculated one, made by putting other elements into a structure from the Materials Project or the Crystallography Open Database and relaxing it with the learned potential PET-OMat"}, "ground_state": {"method": "r²SCAN+rVV10", "program": "dft", "energy_above_hull_meV_per_atom": 6, "magnetic_order": "antiferromagnetic"}, "notes_on_the_results": {"notes": ["The numbers that follow are only as calculated, and are too unsure to count as results. The response to a field didn't converge with the k-points of our usual mesh, and a run on a finer one gave no result.", "Electronic permittivity ε∞, with the ions held: 38.23 along b, and from 9.85 to 17.87 in the plane of a and c, with a mean of 21.98. Well below the gap and above the vibrations, the mean gives a refractive index of 4.688, and the birefringence is 3.045. Light that passes straight through the layers has indices of 4.219 and 6.183, which differ by 1.963.", "Born charges in e, as means over directions: Fe +0.17 (principal values −0.95, +0.01 and +1.45), Nb +1.16 (principal values +0.89, +0.90 and +1.70), Te1 −0.76 (principal values −2.21, −0.15 and +0.08), Te2 +0.05 (principal values −0.30, +0.04 and +0.43), Te3 −0.62 (principal values −1.37, −0.44 and −0.07).", "Where the gap without exact exchange is narrow or closed, as it is here, HSE06's electronic permittivity can be far off."]}, "run_times": {"this_property": ["HSE06 single point (10 atoms, 36 k-points, spin-polarised): 2.3 min on 16 vCPUs (Intel Xeon).", "HSE06 DFPT permittivity and Born charges with their ground state (10 atoms, 36 k-points, spin-polarised): 99 min on 32 vCPUs (Intel Xeon).", "PBEsol+U single point, 17 runs (10 atoms, spin-polarised): from 15 s (18 k-points, light settings) to 86 s (144 k-points) on 4 vCPUs (Intel Xeon), summing to 9.1 min.", "PBEsol+U search for the lowest filling of the orbitals, 2 runs (10 atoms, 12 k-points, spin-polarised, light settings): 33 to 47 s each on 4 vCPUs (Intel Xeon).", "PBEsol+U single point with band energies, 3 runs (10 atoms, 144 k-points, spin-polarised): from 15 s (bands at 23 k-points) to 54 s (bands at 163 k-points) on 16 vCPUs (Intel Xeon), summing to 96 s.", "HSE06 DFPT permittivity and Born charges with their ground state, unfinished (10 atoms, 150 k-points, spin-polarised): 10 h on 32 vCPUs (Intel Xeon).", "Together these used 375 vCPU-hours."]}}